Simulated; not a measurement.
{"formula": "CsMgScS3", "space_group": "Cmcm", "property": "effective masses", "method": {"name": "r²SCAN+rVV10 without spin–orbit coupling or phonons, as the bare bands' conductivity masses, averaged over each edge's carriers at 300 K", "program": "The DFT code and BoltzTraP2 26.3.1", "known_error": "In our tests against HSE06 with spin–orbit coupling, r²SCAN's mean masses were 8% off for the electrons of 12 semiconductors and 13% off for the holes of nine, which were mostly too light."}, "notes": ["A carrier's mass is the harmonic mean over directions.", "The distance to the next band is the least at one k-point, among the states within 0.1 eV of the edge.", "Values are capped at 50 mₑ. A heavier mass is only rough, and the interpolation's noise can make it far too light.", "Coordinates of k are in the reciprocal axes of the conventional cell.", "The remaining notes are on the crystal's structure and ground state.", "The gap in r²SCAN+rVV10 is typically 20 to 30% too narrow, by our tests."], "structure": {"cell": {"a": 3.925, "b": 15.316, "c": 10.292}, "sites": [["Cs", "4c", 0, 0.2621, 0.25], ["Mg", "4c", 0, 0.5401, 0.25], ["Sc", "4a", 0, 0, 0], ["S", "4c", 0, 0.95, 0.25], ["S", "8f", 0, 0.3893, 0.5446]], "relaxed_in": "r²SCAN+rVV10", "starting_structure": "a calculated one, made by putting other elements into a structure from the Materials Project or the Crystallography Open Database and relaxing it with the learned potential PET-OMat"}, "values": {"electron_mass_mₑ": 1.1, "electron_masses_by_direction_mₑ": {"along c": 0.63, "along a": 0.83, "along b": "over 50"}, "electron_density_of_states_mass_mₑ": 2.4, "effective_density_of_conduction_states_at_300_K_per_cm3": 9.6e+19, "conduction_bottom_at": "zone-boundary point k = (0.5, 0.5, 0)", "distance_to_the_next_conduction_band_eV": 0.45, "hole_mass_mₑ": 1.8, "hole_masses_by_direction_mₑ": {"along c": 1.5, "along a": 1.7, "along b": 2.7}, "hole_density_of_states_mass_mₑ": 2.3, "effective_density_of_valence_states_at_300_K_per_cm3": 9e+19, "valence_top_at": "Γ", "distance_to_the_next_valence_band_eV": 0.0}, "ground_state": {"method": "r²SCAN+rVV10", "program": "dft", "energy_above_hull_meV_per_atom": 38, "magnetic_order": "none"}, "notes_on_the_results": {"notes": ["Electrons, whose edge lies at the zone-boundary point k = (0.5, 0.5, 0): 0.63 mₑ along c, 0.83 along a and 1000 along b, with a harmonic mean of 1.07. Their density-of-states mass, with all bands and valleys, is 2.44 mₑ. At the edge's own wavevector, the next band lies 0.60 eV higher. Among the states within 0.1 eV of the edge, that vertical distance falls to about 0.45 eV."]}, "run_times": {"this_property": ["r²SCAN+rVV10 single point with band energies, 6 runs (12 atoms, 48 k-points): from 10 s (bands at 48 k-points) to 19 s (bands at 265 k-points) on 16 vCPUs (Intel Xeon), summing to 87 s.", "r²SCAN+rVV10 single point with band energies (12 atoms, 48 k-points, bands at 1 k-point): 16 s on 4 vCPUs (Intel Xeon).", "BoltzTraP2, band interpolation and Boltzmann transport (12 atoms, 8 bands, 615 irreducible k-points): 20 s on 4 vCPUs (AMD EPYC).", "Together these used 26 vCPU-minutes."]}}